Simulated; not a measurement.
{"formula": "GeBr2F10", "space_group": "P2_1/c", "property": "electric field gradients and quadrupole couplings", "method": {"name": "r²SCAN+rVV10", "program": "dft", "known_error": "In our tests on 74 crystals, 83 quadrupole couplings of various elements lay typically 10% from the measured ones, and within 25% four times in five, though small ones can be far off."}, "notes": ["The gradients are for atoms at rest. Vzz is the tensor's principal value of largest size. A coupling is the size of eQVzz/h, for the isotope's tabulated quadrupole moment Q (Stone, IAEA, INDC(NDS)-0833, 2021). A site's number counts its element's sites in the structure's order.", "The remaining notes are on the crystal's structure and ground state.", "The gap of a halide in r²SCAN+rVV10 is typically 25 to 35% too narrow, by our tests."], "values": {"sites": {"Ge": {"Vzz_1e21_V_per_m2": -10.8, "asymmetry": 0.06, "isotope": "73Ge", "quadrupole_coupling_size_MHz": 51.1, "highest_NQR_line_MHz": 8.51}, "Br": {"Vzz_1e21_V_per_m2": -158, "asymmetry": 0.14, "Vzz_axis": "at 89° to its shortest bond (to F)", "isotope": "79Br", "quadrupole_coupling_size_MHz": 1179, "highest_NQR_line_MHz": 591}, "F1": {"Vzz_1e21_V_per_m2": 31.6, "asymmetry": 0.22}, "F2": {"Vzz_1e21_V_per_m2": 13.7, "asymmetry": 0.52}, "F3": {"Vzz_1e21_V_per_m2": 14.5, "asymmetry": 0.41}, "F4": {"Vzz_1e21_V_per_m2": 15.8, "asymmetry": 0.06}, "F5": {"Vzz_1e21_V_per_m2": 32.2, "asymmetry": 0.21}}}, "structure": {"cell": {"a": 5.045, "b": 12.551, "c": 6.46, "beta": 115.41}, "sites": [["Ge", "2a", 0, 0, 0], ["Br", "4e", 0.317, 0.1374, 0.6628], ["F", "4e", 0.0104, 0.1823, 0.4226], ["F", "4e", -0.0093, 0.0403, 0.7229], ["F", "4e", 0.2873, 0.5979, 0.5358], ["F", "4e", 0.2692, 0.0951, 0.1425], ["F", "4e", 0.4469, 0.7141, 0.9101]], "relaxed_in": "r²SCAN+rVV10", "starting_structure": "a calculated one from the Materials Project"}, "ground_state": {"method": "r²SCAN+rVV10", "program": "dft", "energy_above_hull_meV_per_atom": 0, "magnetic_order": "none"}, "notes_on_the_results": {"notes": ["Among the atoms of Br, Vzz lies along 2 different directions.", "By Löwdin's projections, Br's p orbital along the axis of Vzz holds 1.99 electrons, and the two across it 0.80 each on average. These counts move charge from anions to cations, so they compare only between sites with like neighbours, and to about 0.03 electron. In our tests such counts followed large changes of a gradient, but not always those of about 10%."]}, "run_times": {"this_property": ["r²SCAN+rVV10 single point with electric field gradients (26 atoms, 96 k-points): 14 s on 16 vCPUs (AMD EPYC).", "r²SCAN+rVV10 single point (26 atoms, 96 k-points): 22 s on 16 vCPUs (AMD EPYC).", "Together these used 9.6 vCPU-minutes."]}}